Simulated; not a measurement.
{"formula": "CeC2", "space_group": "I4/mmm", "property": "barrier to an atom's migration", "of": {"atom": "C", "mechanism": "vacancy", "path": "the easiest that leads in all three directions"}, "method": {"name": "r²SCAN in a supercell, on paths from nudged elastic bands in the learned potential PET-OMat", "program": "Our DFT code, with UPET 0.3.1 and ASE 3.30 for the paths", "known_error": ""}, "notes": ["The barrier is the least energy, above the lowest form of one isolated vacancy, at which the hops that were found join into one network in three directions. The energy to make the vacancy, its binding to other defects, and zero-point motion are left out.", "The supercell has 48 atoms and repeats every 10.0 Å, with the crystal's lattice held. The vacancy is neutral, since the crystal is a metal.", "The potential's own figures and the size corrections come from structures that the learned potential PET-OMat relaxed and DFT didn't. The potential was trained on PBE.", "Each energy has its own size correction, for the strain between the defect and its periodic copies, which the potential finds in a cell of 288 atoms.", "The search follows a limited number of forms and hops, and can miss a lower path.", "Fixed settings of the search for hops, unless a run says otherwise: BFGS relaxes the defect's forms to 0.015 eV/Å or for 150 steps, whichever comes first. Each hop is first relaxed halfway along, in up to 5 of the roomiest ways past the atoms in between. Only hops that may bear on a barrier, and a few more, get a band, by one of those ways. Another way gets one only if its middle lies below that band's top, so a lower way can be missed. A band starts with 5 to 9 images between its ends, and has springs of 1 eV/Å² and the improved tangent. FIRE moves it to 0.3 eV/Å or for 25 steps, and then, with its top image climbing and looser limits for the others, to 0.04 eV/Å or for 80 steps. A band that passes a resting place is split there. A top image that hasn't settled is then moved on its own, by BFGS. A hop is given up if its ends relax to other places, if over 0.12 eV/Å is left on its top image, or if an atom jumps over 2.2 Å between images. In a larger cell BFGS relaxes each form and saddle to 0.01 eV/Å or for 110 steps, with a saddle kept from moving along its unstable mode, or along its band if none is found. It counts as lost there if its fastest atom's distance to one of its 4 nearest neighbours changes by over 0.3 Å. Any band still running 120 minutes into the search is stopped, and so is any relaxation at 180 minutes.", "Fixed settings of the denser bands in PET-OMat: up to 12 hops that still have no saddle, and may decide the easiest path or the barrier that was asked for, get such bands from two starts, and keep the lower. Those have 7 to 35 images between their ends, whatever number the run has set, and springs of 5 eV/Å². FIRE moves them whole for up to 250 steps, and only then do their top images climb, by BFGS. They are given up 220 minutes into the search, and in this potential the search's other two limits on time are 180 minutes longer than usual.", "Fixed settings of DFT's correction of a hop: it takes up to 10 quasi-Newton steps, which start from the potential's force constants and move no atom over 0.2 Å. They end once the next is predicted to change the energy by under 0.02 eV, or 0.06 after the last that is allowed, and that change is added. A saddle whose first forces reach 0.15 eV/Å (rms) is also tested by a step off it, if any step is left.", "The remaining notes are on the crystal's structure and ground state.", "r²SCAN leaves the 4f electron of trivalent Ce at the Fermi level, which can make an insulator a metal. A partly filled 4f shell has several states in r²SCAN, and a calculation can end in one that is up to 0.1 eV per atom above the lowest.", "r²SCAN can give a metal moments that are too large, or that the real one lacks, and can choose the wrong order."], "caution": "Some of these results are doubtful; see the notes after them.", "structure": {"cell": {"a": 3.812, "c": 6.394}, "sites": [["Ce", "2a", 0, 0, 0], ["C", "4e", 0, 0, 0.3984]], "relaxed_in": "r²SCAN", "starting_structure": "a measured one from the Crystallography Open Database"}, "values": {"barrier_in_all_three_directions_eV": 2.29, "hops_calculated_in_DFT": [{"between": "two C sites", "length_Å": 3.3, "saddle_above_the_lowest_form_eV": 2.29}], "neighbours_of_the_moving_atom": {"at_the_limiting_saddle": "1 C at 1.37 Å", "nearest_other_atom_there": "C at 2.09 Å", "nearest_C_there_had_they_not_moved": "1.54 Å", "nearest_C_when_it_is_on_its_lattice_site": "1 at 1.30 Å"}, "size_correction_in_the_barrier_eV": -0.02, "by_the_learned_potential_alone": {"barrier_in_all_three_directions_eV": 1.82, "energies_along_the_limiting_hop_without_size_correction_eV": [0.0, 0.0, 0.06, 0.29, 0.62, 0.91, 1.12, 1.27, 1.38, 1.49, 1.67, 1.84, 1.53, 0.69, 0.15, 0.0, -0.01, 0.02, 0.06, 0.12, 0.18, 0.34, 1.1, 1.51, 1.17, 0.7, 0.33, 0.1, 0.0, 0.0, 0.01], "limiting_hop_bows_by_Å": 0.8}}, "ground_state": {"method": "r²SCAN", "program": "our DFT code", "energy_above_hull_meV_per_atom": 0, "magnetic_order": "antiferromagnetic"}, "repeats": [{"of": "a search for hops corrected by DFT", "report": ["The barrier for C by vacancies isn't settled in VASP, since a calculation of the supercell couldn't be completed."]}], "notes_on_the_results": {"notes": ["The path passes a resting place that DFT didn't calculate, and that the potential, on a structure that it alone relaxed, puts within 0.01 eV of the lowest form. If DFT had it lower than that form, the barrier would be higher by the difference. The path also needs 1 other kind of hop, with a lower saddle, which this calculation left to the potential.", "In the potential, and before any correction for the cell's size, the limiting hop has a resting place on the way, 1.85 eV below the saddle.", "The supercell's net moment is 1.3 μB with the vacancy at rest, and 0.6 at the saddle. Each was started from one pattern of spins, and other states of the spins or orbitals, which weren't searched, could shift the barrier.", "On the potential's vacancy and saddle, r²SCAN found forces of 0.15 eV/Å (rms). Relaxing them in r²SCAN moved atoms by up to 0.20 Å. That took 1 step for the vacancy and 1 step for the saddle.", "Of 4 candidate hops, the potential has a finished band for each. With no correction for the cell's size, it has the limiting hop's top at 1.84 eV. The lowest hops that this calculation left to the potential are one of 1.30 Å along c, with its top at 0.01 eV; one of 4.03 Å in the ac plane, at 2.08 eV; one of 3.81 Å along a, at 2.25 eV.", "The easiest path takes 2.29 eV, by a calculation that rests partly on structures which only the potential relaxed.", "To the potential this lattice is stretched, with a mean tension of 3.4 GPa, which can shift its own values. The cells of the vacancy and the saddle may have ended in different states of their partly filled f shells, which would shift the barrier. PET-OMat takes no spins as input, and learned mostly from parallel ones.", "In the supercell the potential has 1.84 eV for the saddle that limits its own easiest path, and on the same structures, with no atom moved, a second potential, MACE-MPA-0, has 1.96 eV."]}, "run_times": {"this_property": ["The learned potential PET-OMat, relaxations and nudged elastic bands for a vacancy's hops, then single points of the smaller cell in MACE-MPA-0 (47 atoms, at least 4 paths, minima and saddles relaxed again with 287 atoms): 61 min on 16 vCPUs (AMD EPYC).", "The learned potential PET-OMat, finite-difference Hessian to precondition DFT's steps, 2 runs (47 atoms): 27 to 31 s each on 4 vCPUs (AMD EPYC).", "Our DFT code, r²SCAN single point, 5 runs (47 atoms, 72 k-points, spin-polarised): 58 s to 13 min each on 16 vCPUs (Intel Xeon), summing to 26 min.", "Together these used 23 vCPU-hours."]}}